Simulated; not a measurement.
{"formula": "La4Ag3Zn", "space_group": "Pmm2", "property": "relaxed structure and formation energy", "method": {"name": "r²SCAN", "program": "dft", "known_error": "On alloys and other crystals with few anions or none in our tests, it missed measured formation enthalpies by 0.05 eV per atom and volumes by 1.5% on average. Its competing phases and elements may have used any of our builds. Put on one zero, their energies agreed within 0.13 meV per atom in nine of ten, but about one magnetic run in fifty ended in another state."}, "notes": ["A learned potential took the relaxation's first steps, and DFT finished it. No distortion of lower symmetry was looked for, except any that an order of spins or orbitals brings, so the crystal may be unstable against one.", "The hull is built from a list of measured and predicted phases of these elements, in the same method. Most of those were relaxed by a learned potential and then loosely by DFT, which in a few left the potential's cell as it was.", "In our tests the cohesive energies of 22 transition metals missed by 0.4 eV per atom on average, and a compound carries its elements' errors in proportion.", "The states at the Fermi level are averaged over about 0.1 eV.", "A label such as La1 counts that element's sites, in the structure's order.", "The formation energy is relative to double hcp La, fcc Ag and hcp Zn."], "caution": "Some of these results are doubtful; see the notes after them.", "structure": {"cell": {"a": 4.022, "b": 4.809, "c": 11.732}, "sites": [["La", "1a", 0, 0, 0], ["La", "1b", 0, 0.5, 0.285], ["La", "1c", 0.5, 0, 0.4991], ["La", "1d", 0.5, 0.5, 0.7883], ["Ag", "1a", 0, 0, 0.7154], ["Ag", "1b", 0, 0.5, 0.5688], ["Ag", "1c", 0.5, 0, 0.2121], ["Zn", "1d", 0.5, 0.5, 0.0699]], "relaxed_in": "r²SCAN", "before_relaxation": {"source": "a calculated one from the Alexandria database", "space_group": "Pmm2", "cell": {"a": 3.958, "b": 4.88, "c": 11.762}, "sites": [["La", "1a", 0, 0, 0], ["La", "1b", 0, 0.5, 0.2869], ["La", "1c", 0.5, 0, 0.5007], ["La", "1d", 0.5, 0.5, 0.7916], ["Ag", "1a", 0, 0, 0.7188], ["Ag", "1b", 0, 0.5, 0.5695], ["Ag", "1c", 0.5, 0, 0.216], ["Zn", "1d", 0.5, 0.5, 0.0704]]}}, "values": {"formation_energy_eV_per_atom": -0.262, "energy_above_hull_meV_per_atom": 22, "cohesive_energy_eV_per_atom": 3.49, "band_gap_eV": 0.0, "states_at_fermi_level_per_eV_per_atom": 0.93, "unenhanced_sommerfeld_coefficient_mJ_per_K2_per_mol_of_atoms": 2.18, "density_g_per_cm3": 6.91, "volume_Å3_per_atom": 28.36, "magnetic_order": "ferromagnetic", "kind_of_order_is_decided_in_this_method": false, "net_moment_μB_per_formula_unit": 1.07, "dimensions_of_bonding": 3, "is_polar": true, "nearest_neighbours_Å": {"Ag–Zn": 2.93, "Ag–Ag": 2.96, "La–Ag": 3.2, "La–Zn": 3.23}, "neighbours": {"La1": "3 Ag (2 at 3.20 and 1 at 3.34 Å), 4 Zn at 3.24 Å and 8 La (4 at 4.00, 2 at 4.02 and 2 at 4.12 Å)", "La2": "2 Zn at 3.23 Å, 5 Ag (4 at 3.25 and 1 at 3.33 Å) and 8 La (6 at 4.02 and 2 at 4.12 Å)", "La3": "7 Ag (6 at 3.24 and 1 at 3.37 Å) and 6 La at 4.02 Å", "La4": "6 Ag (4 at 3.25 and 2 at 3.27 Å), 1 Zn at 3.30 Å and 6 La (4 at 4.00 and 2 at 4.02 Å)", "Ag1 and Ag2": "2 Ag at 2.96 Å and 7 La at 3.24 to 3.34 Å", "Ag3": "2 Zn at 2.93 Å and 7 La (2 at 3.20, 4 at 3.25 and 1 at 3.37 Å)", "Zn": "2 Ag at 2.93 Å (110° apart) and 7 La (2 at 3.23, 4 at 3.24 and 1 at 3.30 Å)"}, "lowest_mixture_of_other_formulas": [{"formula": "LaAg", "space_group": "Pnma", "share_of_atoms": 0.625, "formation_energy_eV_per_atom": -0.268, "structure_is_by_analogy": true}, {"formula": "La3AgZn2", "space_group": "P4/mmm", "share_of_atoms": 0.375, "formation_energy_eV_per_atom": -0.312, "structure_is_from": "Alexandria"}], "energy_above_that_mixture_meV_per_atom": 22}, "notes_on_the_results": {"notes": ["Another structure of this formula, one from Alexandria in space group P4/mmm, lies 16 meV per atom below the crystal. That structure has a formation energy of −0.278 eV per atom and 27.3 Å³ per atom, and is listed with 8 atoms in its primitive cell. On its own mesh of k-points, that structure's gap is zero in r²SCAN.", "The magnetic order is undecided, since the lowest states are too close to rank with confidence. DFT often gives a metal weak moments that the real one lacks, so this one's may not be real."]}, "run_times": {"relaxation_and_ground_state": ["The learned potential PET-MAD, first guess at the structure, which DFT may not use (8 atoms): 9 s on 4 vCPUs (AMD EPYC).", "r²SCAN single point, 14 runs (8 atoms): from 17 s (168 k-points, light settings) to 2.2 min (168 k-points, spin-polarised, light settings) on 4 vCPUs (Intel Xeon), summing to 17 min.", "r²SCAN single point, 5 runs (spin-polarised): from 45 s (8 atoms, 378 k-points) to 1.8 min (16 atoms, 90 k-points, light settings) on 16 vCPUs, summing to 6.0 min.", "r²SCAN relaxation, 2 runs (8 atoms, 168 k-points): 22 s (6 steps) and 72 s (spin-polarised, 5 steps) on 16 vCPUs (Intel Xeon).", "r²SCAN single point with band energies (8 atoms, 378 k-points, bands at 186 k-points, spin-polarised): 81 s on 16 vCPUs (Intel Xeon).", "Together these used 3.5 vCPU-hours."]}}